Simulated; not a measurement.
{"formula": "Ba2Au3In5", "space_group": "Ibam", "property": "orbital make-up of the electronic states", "method": {"name": "r²SCAN, with Löwdin's projections of the states", "program": "our DFT code", "known_error": "In our tests on 61 crystals, our DFT code and VASP agreed within 0.05 eV on a centre and 1 point on a share nine times in ten, but another choice of orbitals often changes a share by 10 to 60% of itself, and typically moves a centre by 0.1 eV, or by 0.3 for an early metal's d and 0.7 for a metal's p."}, "notes": ["Our DFT code projects the states on free atoms' orbitals, made orthogonal by Löwdin's method, and our own script averages over energy, so counts and shares are approximate.", "A shell's centre is the mean energy of the middle 80% of its filled states, over all its element's atoms, and its marks are the means around their 10% and 90% points. Its count includes its share of the bonds, so a formally empty shell has one too.", "Energies are from the Fermi level, and states are counted down to −12 eV, or −17 for Ba 5p, In 5s and In 5p. A shell may have gaps between its marks, so its centre is a mean and needn't be a level. Weight in a distant band can pull a mark far out, and the centre too.", "Densities of states are of both spins, and are converged to about 5%, except beside narrow peaks and in dips. Those at the Fermi level are averaged over about 0.1 eV, so beside a steep edge they take in its tail.", "The rest of the states lies in shells that aren't named, such as most elements' outer s, or in no orbital, as between the atoms. Most metals' empty p shells aren't projected on, so their neighbours' counts and shares take in part of that weight.", "The empty d shell of Ba is projected on for the shares, and not for the counts.", "The d shell of Ba is wide enough to take in part of the neighbours' states, so its weight at the Fermi level can be too high.", "These states are calculated without spin–orbit coupling, which would split Au 5d, Ba 5p and In 5p."], "values": {"filled_shells": {"Ba 5p": {"electrons_per_atom": 6.0, "centre_eV": -13.75, "lower_mark_eV": -13.8, "upper_mark_eV": -13.4}, "Au 5d": {"electrons_per_atom": 9.7, "centre_eV": -4.63, "lower_mark_eV": -5.4, "upper_mark_eV": -3.7}, "In 5s": {"electrons_per_atom": 1.3, "centre_eV": -5.39, "lower_mark_eV": -8.1, "upper_mark_eV": -1.5}, "In 5p": {"electrons_per_atom": 2.4, "centre_eV": -2.65, "lower_mark_eV": -7.1, "upper_mark_eV": -0.3}}, "states_at_the_fermi_level_per_eV_per_atom": 0.5, "mean_states_per_eV_per_atom_in_ranges_from_the_fermi_level": {"−1.5 to 0 eV": 0.48, "−0.3 to 0 eV": 0.53, "0 to 0.3 eV": 0.43, "0 to 1.5 eV": 0.36}, "shares_at_the_fermi_level_percent": {"In 5p": 54, "Ba 5d": 25, "In 5s": 6, "Au 5d": 6, "the rest": 9}, "states_at_the_fermi_level_per_eV_per_atom_of_its_element": {"Ba 5d": 0.63, "Au 5d": 0.096, "In 5s": 0.064, "In 5p": 0.54}}, "structure": {"cell": {"a": 11.645, "b": 13.582, "c": 6.849}, "sites": [["Ba", "8j", 0.2463, 0.1266, 0], ["Au", "4a", 0, 0, 0.25], ["Au", "8j", 0.1319, 0.3789, 0], ["In", "4b", 0.5, 0, 0.25], ["In", "8g", 0, 0.2583, 0.25], ["In", "8j", 0.1312, 0.8819, 0]], "relaxed_in": "r²SCAN", "starting_structure": "a calculated one from the Alexandria database"}, "ground_state": {"method": "r²SCAN", "program": "our DFT code", "energy_above_hull_meV_per_atom": 12, "magnetic_order": "none"}, "notes_on_the_results": {"notes": ["Within 1.5 eV of the Fermi level the density of states, per eV and atom and averaged over about 0.1 eV, is highest (0.64) at −0.60 eV. It stays above half of that from −2.08 to +1.28 eV, which reaches beyond those 1.5 eV. Within 1.5 eV of the Fermi level it is lowest (0.30) at +1.40 eV."]}, "run_times": {"this_property": ["Our DFT code, r²SCAN single point with density of states, 2 runs (20 atoms, 6×6×6 k-mesh, 11×11×11 k-mesh for the density of states): 2.6 to 2.9 min each on 16 vCPUs (AMD EPYC).", "Of these, the runs added for the analysis of the shells (methods run: r²SCAN) used 42 vCPU-minutes.", "Of these, the runs added for the analysis of the Fermi level (methods run: r²SCAN) used 46 vCPU-minutes.", "A calculation may also rest on runs that weren't added for it."]}}